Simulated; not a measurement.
{"formula": "Sr2MnCrO6", "space_group": "P4/mmm", "property": "band gap", "method": {"name": "HSE06, without phonons or spin–orbit coupling", "program": "The DFT code, with its own PAW data", "known_error": "In our tests on 44 magnetic insulators of 3d metals, HSE06 missed the measured gap, mostly an edge of absorption, by 0.7 eV on average, and was usually too wide."}, "notes": ["HSE06 can hold up moments and open a false gap in a compound that is really a metal, as many with one d electron or a mixed valence are.", "The remaining notes are on the crystal's structure and ground state.", "r²SCAN+U can choose the wrong magnetic order, or give one to a crystal that really has none."], "caution": "The crystal's structure or ground state is in some doubt; see the notes after the results.", "structure": {"cell": {"a": 5.4, "c": 3.788}, "sites": [["Sr", "2e", 0, 0.5, 0.5], ["Mn", "1a", 0, 0, 0], ["Cr", "1c", 0.5, 0.5, 0], ["O", "1b", 0, 0, 0.5], ["O", "1d", 0.5, 0.5, 0.5], ["O", "4j", 0.248, 0.248, 0]], "relaxed_in": "r²SCAN+U (U = 1.7 eV on Mn and 1 eV on Cr)", "starting_structure": "a calculated one from the Materials Project"}, "values": {"band_gap_eV": 0.88, "gap_type": null, "least_direct_gap_eV": null, "sizes_of_the_largest_moments_within_atomic_spheres_μB": {"Mn": 2.64, "Cr": 1.76}}, "ground_state": {"method": "r²SCAN+U", "program": "dft", "energy_above_hull_meV_per_atom": 39, "band_gap_eV": 0.0, "magnetic_order": "ferrimagnetic"}, "notes_on_the_results": {"notes": ["By itself the majority spin has a gap of 1.49 eV, and the minority spin one of 0.88.", "The band edges were sought over the whole zone, but the least direct gap wasn't.", "HSE06's state is the lowest that the DFT code found in a search among other orbitals, spin states and valences, in the ground state's cell and magnetic order.", "It lies 28 meV per atom below the state that HSE06 reaches without a search, which has no gap.", "Its electrons have less symmetry than the structure, which wasn't relaxed in that state.", "A distortion would probably widen the gap.", "The search can miss a lower state, and doesn't try orders of the charges or orbitals that need a larger cell.", "The gap is from a k-mesh of 175 points, and changes by under 1% on one of 490.", "The structure was relaxed as a metal's, since r²SCAN+U leaves it no gap.", "The remaining notes are on the crystal's structure and ground state.", "The Cr ions lie on a symmetry axis and, by a rough count from the net moment, may have their d level partly filled, and no run started from a Jahn–Teller distortion that alternates from ion to ion. So r²SCAN+U could have missed a gap that needs such a distortion, or an order of the orbitals or charges.", "The crystal comes out as a metal with its U, which suits insulators: a U favours moments, and an order of charges or orbitals that would open a gap can be missed."]}, "run_times": {"this_property": ["HSE06 single point (10 atoms, 175 k-points, spin-polarised): 28 s on 16 vCPUs (Intel Xeon).", "HSE06 search for a lower state of the electrons (10 atoms, 175 k-points, spin-polarised): 6.3 min on 16 vCPUs (Intel Xeon).", "HSE06 single point with a search for the band edges (10 atoms, 175 k-points, spin-polarised): 35 s on 16 vCPUs (Intel Xeon).", "HSE06 single point with a search for the band edges, on a denser k-mesh (10 atoms, 490 k-points, spin-polarised): 1.7 min on 16 vCPUs (Intel Xeon).", "Together these used 2.4 vCPU-hours."]}}